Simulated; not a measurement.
{"material": "amorphous Hf₆₈La₁₉Al₇Zr₆ oxide", "family": "amorphous high-κ oxides", "design": {"base": "Hf", "second": "Al", "second_percent": 7, "third": "Zr", "third_percent": 6, "fourth": "La", "fourth_percent": 19, "nitrogen": 0}, "nominal_atomic_percent": {"Al": 2.44, "Hf": 23.69, "La": 6.62, "O": 65.16, "Zr": 2.09}, "method": "One cell of this glass, which learned potentials quenched from the melt and DFT then relaxed. One cell's values scatter about the glass's. Springs kept the hot anions from pairing. So fast a quench leaves more disorder than a real glass has, and the composition may really crystallise or unmix. VASP then calculated the cells in r²SCAN+rVV10 at one k-point, without spin. A cell counts as relaxed if no force is over 0.15 eV/Å. A learned potential proposes how the ions follow a strain or a field, and directions in which it slides are pinned. That can leave one cell's modulus a fifth too high. The moduli are Voigt's averages, an upper bound. Neighbours are counted within 1.32 times the cation's usual distance to its three nearest anions, and their means are over the cations. The mean bond length averages each kind of bond's median. The formation energy is from the elements' crystals and molecules, whose runs had their own cutoff and k-meshes, with no correction. The electrons' responses are plain r²SCAN's. The spectrum is of independent electrons on a finer mesh, with the empty bands raised by HSE06's shift. Tauc's line is fitted where α is 30,000 to 200,000 per cm, and no gap is given where it ends well below the cells' lowest transitions. The index is at 633 nm, from ε∞ in a finite field, with that spectrum's dispersion.", "check_against_measurements": {"summary": "Against measurements on dense films and bulk glasses of oxides and oxynitrides, this method's mean error, and its root-mean-square error in a change, were: density 1% low and 5% (45 cases); Young's modulus 18% low and 21% (29 cases); index 1% high and 3% (34 cases); dielectric constant κ 3% low and 37% (76 cases); Tauc gap 13% low and 23% (31 cases, and 1 with no value). Over amorphous materials of all sorts, they were 1% high and 2% for 50 bond lengths, and 1% high and 13% for 53 coordination numbers. No formation energy or thermal conductivity was compared.", "properties": {"density": {"bar": "met", "least_change_taken_as_resolved": "12%"}, "Young's modulus": {"bar": "missed, with an error in a change of 21% (23% among films), against a bar of 11% and 64% for predicting no change", "least_change_taken_as_resolved": "26%"}, "refractive index": {"bar": "missed, with an error in a change of 4.1% among films, against a bar of 3.5% and 19% for predicting no change", "least_change_taken_as_resolved": "7%"}, "dielectric constant κ": {"bar": "missed, with an error in a change of 37% (45% among films), against a bar of 15% and 90% for predicting no change", "least_change_taken_as_resolved": "57%"}, "Tauc gap": {"bar": "missed, with an error in a change of 23%, against a bar of 9% and 39% for predicting no change", "least_change_taken_as_resolved": "26%"}, "mean bond length": {"bar": "missed, with an error in a change of 2.7% among films, against a bar of 2% and 22% for predicting no change", "least_change_taken_as_resolved": "4%"}, "mean coordination number": {"bar": "missed, with an error in a change of 13% (15% among films), against a bar of 10% and 69% for predicting no change", "least_change_taken_as_resolved": "17%"}}}, "atoms_in_the_cell": {"Al": 3, "Hf": 24, "La": 7, "O": 67, "Zr": 2}, "density_g_per_cm3": 8.391, "youngs_modulus_gpa": 140.071, "mean_coordination": 6.472, "mean_bond_length_angstrom": 2.18, "formation_energy_ev_per_atom": -3.711, "static_dielectric_constant": 23.714, "refractive_index": 2.089, "tauc_gap_ev": 5.364, "bulk_modulus_gpa": 122.856, "shear_modulus_gpa": 53.463, "electronic_dielectric_constant": 4.24, "hse06_gap_between_levels_at_gamma_ev": 5.184, "failures": [], "structure_from_the_learned_potential": {"cubic_cell_side_angstrom": 10.979, "positions_angstrom": {"Al": [[2.037, 10.252, 9.432], [3.004, 7.29, 10.293], [5.22, 1.296, 5.795]], "Hf": [[8.265, 9.192, 1.284], [5.382, 4.228, 2.678], [1.068, 0.158, 6.691], [3.616, 1.356, 0.247], [9.516, 0.32, 9.483], [5.884, 7.412, 0.132], [7.995, 2.958, 4.174], [6.252, 8.905, 4.918], [8.158, 0.235, 6.104], [2.646, 2.672, 5.11], [2.316, 8.022, 6.751], [0.453, 5.948, 9.721], [4.118, 5.643, 5.258], [6.914, 3.141, 7.338], [7.532, 5.906, 5.418], [0.669, 2.442, 10.362], [8.374, 5.386, 9.893], [1.98, 4.829, 1.969], [5.297, 4.345, 10.578], [10.257, 3.301, 7.236], [7.95, 2.067, 0.766], [2.539, 10.679, 3.676], [0.618, 9.643, 0.995], [5.597, 7.028, 7.836]], "La": [[10.521, 8.962, 4.269], [3.09, 3.96, 8.134], [10.946, 2.069, 2.916], [9.202, 5.749, 2.188], [5.92, 10.702, 9.195], [5.783, 0.196, 2.561], [9.512, 8.269, 7.483]], "O": [[0.361, 10.485, 8.563], [1.416, 1.086, 4.705], [1.788, 9.663, 5.325], [9.361, 6.489, 4.623], [5.501, 3.387, 8.839], [0.919, 3.426, 1.06], [1.807, 7.092, 8.688], [2.036, 3.289, 3.29], [9.02, 3.283, 2.391], [6.303, 1.047, 7.294], [7.764, 1.18, 9.911], [9.988, 5.126, 0.076], [5.743, 6.904, 4.696], [10.64, 5.279, 7.088], [7.074, 8.945, 2.929], [6.427, 2.546, 5.374], [6.599, 9.301, 0.087], [1.221, 2.248, 6.893], [10.59, 3.565, 5.054], [5.725, 5.644, 1.226], [8.494, 4.07, 8.448], [9.916, 1.694, 0.347], [5.585, 1.239, 0.325], [4.198, 3.454, 1.128], [0.766, 4.115, 9.068], [10.451, 1.957, 8.811], [0.474, 7.557, 6.086], [3.775, 6.544, 7.114], [2.929, 7.28, 4.875], [7.169, 4.916, 3.578], [3.653, 5.694, 2.958], [2.51, 9.818, 7.69], [8.803, 1.147, 4.359], [1.72, 6.217, 0.318], [1.889, 8.768, 2.585], [2.283, 4.682, 5.773], [4.424, 3.832, 4.4], [2.682, 2.602, 9.952], [7.977, 0.211, 1.655], [8.406, 10.257, 8.1], [3.673, 10.977, 9.764], [6.461, 6.107, 9.58], [9.691, 6.871, 9.25], [7.353, 3.939, 0.062], [10.09, 8.461, 2.038], [0.577, 5.692, 3.068], [1.338, 0.445, 10.867], [1.91, 8.865, 10.582], [8.209, 9.136, 5.458], [5.801, 5.092, 6.627], [0.583, 10.798, 2.661], [3.964, 2.309, 6.664], [3.967, 1.024, 4.48], [4.026, 7.731, 0.923], [4.694, 7.994, 9.441], [6.552, 2.514, 2.605], [7.585, 6.968, 7.149], [8.246, 4.157, 5.907], [4.408, 9.377, 3.739], [6.297, 10.932, 5.04], [9.829, 9.843, 10.896], [3.861, 5.554, 9.929], [7.938, 7.137, 0.66], [8.699, 1.962, 6.981], [3.374, 0.323, 1.924], [10.264, 10.562, 6.082], [5.574, 8.781, 6.858]], "Zr": [[3.53, 7.773, 2.887], [0.283, 5.472, 5.225]]}}, "structure_relaxed_by_dft": {"cubic_cell_side_angstrom": 10.926, "positions_angstrom": {"Al": [[2.011, 10.184, 9.397], [2.995, 7.255, 10.25], [5.208, 1.322, 5.756]], "Hf": [[8.217, 9.13, 1.255], [5.424, 4.195, 2.71], [1.032, 0.174, 6.676], [3.583, 1.365, 0.249], [9.45, 0.316, 9.442], [5.842, 7.369, 0.145], [8.085, 2.97, 4.239], [6.183, 8.868, 4.888], [8.113, 0.222, 6.06], [2.63, 2.641, 5.097], [2.33, 8.013, 6.73], [0.454, 5.916, 9.685], [4.108, 5.607, 5.231], [6.861, 3.148, 7.316], [7.539, 5.936, 5.413], [0.644, 2.442, 10.263], [8.326, 5.383, 9.852], [2.073, 4.75, 1.933], [5.259, 4.307, 10.562], [10.179, 3.318, 7.185], [7.877, 2.069, 0.759], [2.513, 10.616, 3.662], [0.594, 9.56, 0.99], [5.564, 6.972, 7.812]], "La": [[10.448, 8.927, 4.243], [3.066, 3.979, 8.081], [10.912, 2.055, 2.857], [9.197, 5.707, 2.178], [5.871, 10.638, 9.122], [5.76, 0.219, 2.564], [9.517, 8.255, 7.485]], "O": [[0.308, 10.288, 8.508], [1.382, 1.069, 4.68], [1.767, 9.633, 5.33], [9.346, 6.491, 4.589], [5.459, 3.391, 8.813], [0.979, 3.363, 1.039], [1.794, 7.069, 8.636], [2.022, 3.261, 3.294], [8.99, 3.261, 2.372], [6.274, 1.055, 7.248], [7.699, 1.201, 9.822], [9.96, 5.041, 0.057], [5.731, 6.864, 4.676], [10.589, 5.282, 7.036], [6.994, 8.905, 2.888], [6.446, 2.545, 5.325], [6.589, 9.246, 0.022], [1.24, 2.283, 6.817], [10.419, 3.571, 4.968], [5.698, 5.62, 1.251], [8.466, 4.013, 8.446], [9.846, 1.704, 0.276], [5.555, 1.351, 0.33], [4.093, 3.495, 1.181], [0.73, 4.088, 8.983], [10.459, 1.852, 8.658], [0.5, 7.518, 6.039], [3.746, 6.493, 7.09], [2.921, 7.258, 4.868], [7.194, 4.895, 3.606], [3.673, 5.662, 2.989], [2.523, 9.834, 7.662], [8.77, 1.095, 4.293], [1.718, 6.172, 0.331], [1.858, 8.719, 2.581], [2.265, 4.663, 5.731], [4.42, 3.791, 4.385], [2.659, 2.581, 9.869], [7.92, 0.199, 1.603], [8.331, 10.203, 8.053], [3.651, 10.891, 9.773], [6.399, 6.056, 9.557], [9.658, 6.856, 9.251], [7.31, 3.95, 0.085], [10.034, 8.376, 2.022], [0.628, 5.628, 3.039], [1.282, 0.421, 10.767], [1.897, 8.793, 10.539], [8.143, 9.042, 5.429], [5.773, 5.067, 6.605], [0.55, 10.722, 2.639], [3.991, 2.351, 6.638], [3.94, 1.009, 4.477], [3.995, 7.698, 0.927], [4.647, 7.951, 9.399], [6.563, 2.504, 2.592], [7.565, 6.925, 7.194], [8.219, 4.2, 5.966], [4.364, 9.343, 3.739], [6.257, 10.887, 5.011], [9.756, 9.779, 10.846], [3.833, 5.532, 9.902], [7.908, 7.072, 0.636], [8.655, 1.973, 6.868], [3.339, 0.344, 1.925], [10.184, 10.506, 6.058], [5.514, 8.734, 6.831]], "Zr": [[3.501, 7.725, 2.887], [0.319, 5.484, 5.173]]}}, "run_times": ["melt and quench on the learned potential PET-MAD-S 1.6 (with VASP's single points, to correct its pressure), 6 runs (98 to 103 atoms): 6,865 to 13,785 s each on 4 vCPUs (AMD EPYC).", "r²SCAN+rVV10 relaxation in VASP, 6 runs (98 to 103 atoms): 817 to 6,645 s each on 16 vCPUs (AMD EPYC).", "r²SCAN response to a field in VASP, 4 runs (98 to 103 atoms): 1,812 to 3,550 s each on 16 vCPUs (AMD EPYC, Intel Xeon).", "r²SCAN+rVV10 force constants in VASP, 4 runs (98 to 103 atoms): 529 to 1,631 s each on 16 vCPUs (AMD EPYC, Intel Xeon).", "r²SCAN+rVV10 elastic constants in VASP, 6 runs (98 to 103 atoms): 1,655 to 2,776 s each on 16 vCPUs (AMD EPYC, Intel Xeon).", "HSE06 levels in VASP, 4 runs (98 to 103 atoms): 281 to 408 s each on 16 vCPUs (AMD EPYC, Intel Xeon).", "r²SCAN optical spectrum in VASP, 4 runs (98 to 103 atoms): 815 to 1,125 s each on 16 vCPUs (AMD EPYC, Intel Xeon)."]}